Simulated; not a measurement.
{"material": "amorphous Ti₀.₆Hf₀.₄O₂ on monolayer WSe₂", "family": "amorphous insulators on monolayer channels", "design": {"channel": "WSe2", "host": "Ti", "guest": "Hf", "share": 0.4, "nitrogen": 0}, "what": "one cell of amorphous Ti₀.₆Hf₀.₄O₂", "formula": "Hf14Ti21O70", "method": "Quenched from the melt with the learned potential PET-MAD, which also gave the vibrations, and relaxed with its cell in r²SCAN (our DFT code). The gap with vibrations is from one snapshot, so its difference from the gap at rest is noisy. A gap is at Γ. It passes over one filled level for every 20 anions, and up to as many empty ones that are spread over fewer than ten atoms. The optical permittivity is from r²SCAN in VASP.", "check_against_measurements": {"summary": "This method failed its check, against 20 barriers for holes by photoemission on MoS₂ and WS₂ of one or more layers. A change of insulator was 1.31 eV off (root mean square), where 0.5 was allowed and predicting no change gives 1.28. The values were 1.0 eV off, and the worst, one each of TiO₂ and ZnO, 2.5 eV. Three changes of channel on silica were 0.95 eV off, against 0.57. Six conduction edges by internal photoemission were from 0.4 eV too low to 1.4 eV too high. These figures are from before hydrogen was tethered to the anions in the melt. The channel's gap, which the barrier for electrons subtracts, is unchecked, as are the density, the permittivity and the bonds.", "properties": {}}, "caveats": ["By our own rule, a cell is partly crystallised if its cations' strongest Bragg peak is over half a perfect crystal's. Glassy ones have 0.15 to 0.4 of it, and some lie between.", "The hybrid's gaps of these glasses can miss those of real films by about 2 eV either way. Silica's is 9.9 eV against a measured 8.9 (Afanas'ev and Stesmans, 2000)."], "quench_ps": 13.8, "partly_crystallised": false, "density_g_cm3": 5.536, "optical_permittivity_zz": 4.446, "gap_ev": {"r2scan": 3.626, "hse06": 4.853, "dielectric_dependent_pbe0": 5.373, "dielectric_dependent_pbe0_with_vibrations": 4.943}, "cations": {"Hf": {"anions_around": 6.143, "median_bond_angstrom": 2.095}, "Ti": {"anions_around": 5.381, "median_bond_angstrom": 1.919}}, "largest_force_left_ev_angstrom": 0.052, "structure_from_learned_potential": {"lattice_angstrom": [[11.258, 0.0, 0.0], [0.0, 11.258, 0.0], [0.0, 0.0, 11.258]], "sites_fractional": [["O", 0.6551, 0.9104, 0.7614], ["Hf", 0.1082, 0.5423, 0.5744], ["Ti", 0.2699, 0.0694, 0.3742], ["O", 0.0182, 0.4038, 0.4914], ["Hf", 0.5507, 0.5484, 0.1397], ["Hf", 0.0138, 0.4421, 0.8912], ["O", 0.9237, 0.9939, 0.5031], ["O", 0.9621, 0.8605, 0.9767], ["O", 0.479, 0.0501, 0.8494], ["O", 0.9313, 0.9825, 0.2688], ["O", 0.9643, 0.2591, 0.8823], ["O", 0.3914, 0.9666, 0.3288], ["O", 0.0608, 0.0255, 0.8046], ["Ti", 0.3827, 0.336, 0.489], ["O", 0.5848, 0.1782, 0.2848], ["Ti", 0.4209, 0.1279, 0.9754], ["Hf", 0.4613, 0.7745, 0.3217], ["Ti", 0.7193, 0.7602, 0.1074], ["Hf", 0.29, 0.3525, 0.7643], ["Hf", 0.8175, 0.153, 0.5299], ["O", 0.7478, 0.9103, 0.0442], ["O", 0.7191, 0.0546, 0.4252], ["O", 0.1618, 0.8886, 0.6145], ["O", 0.2448, 0.3804, 0.5817], ["O", 0.7682, 0.5675, 0.4949], ["Hf", 0.7982, 0.8791, 0.8599], ["Ti", 0.6183, 0.5265, 0.4402], ["O", 0.1904, 0.8879, 0.094], ["O", 0.2498, 0.1346, 0.9554], ["Ti", 0.5609, 0.3548, 0.945], ["O", 0.4291, 0.2807, 0.8691], ["O", 0.4282, 0.456, 0.0409], ["O", 0.106, 0.6008, 0.3926], ["O", 0.3792, 0.0383, 0.1002], ["O", 0.6662, 0.267, 0.8441], ["Ti", 0.2557, 0.8054, 0.5028], ["O", 0.0502, 0.0906, 0.0414], ["Ti", 0.8263, 0.6892, 0.5833], ["Ti", 0.6726, 0.2286, 0.1651], ["O", 0.2401, 0.6672, 0.6105], ["O", 0.8987, 0.5134, 0.2924], ["O", 0.8052, 0.773, 0.2427], ["O", 0.53, 0.026, 0.5895], ["Ti", 0.8182, 0.4551, 0.1513], ["Ti", 0.0983, 0.1538, 0.8853], ["O", 0.7087, 0.8234, 0.5417], ["O", 0.3005, 0.6777, 0.9716], ["O", 0.5167, 0.4181, 0.509], ["O", 0.0958, 0.5862, 0.9489], ["Ti", 0.271, 0.5151, 0.9995], ["O", 0.163, 0.9363, 0.4001], ["O", 0.5448, 0.6659, 0.4316], ["O", 0.3923, 0.1795, 0.4252], ["O", 0.7697, 0.3215, 0.4821], ["O", 0.9109, 0.7592, 0.4384], ["Ti", 0.0637, 0.8809, 0.7354], ["O", 0.7331, 0.5911, 0.1036], ["Hf", 0.5411, 0.1569, 0.7262], ["Ti", 0.2146, 0.0415, 0.0995], ["O", 0.7131, 0.6593, 0.7035], ["O", 0.33, 0.5226, 0.8015], ["O", 0.1828, 0.1121, 0.2485], ["Ti", 0.821, 0.1988, 0.8075], ["O", 0.0343, 0.7094, 0.1776], ["O", 0.933, 0.4288, 0.0554], ["O", 0.7819, 0.1305, 0.1111], ["O", 0.4205, 0.2625, 0.6501], ["O", 0.4079, 0.8384, 0.5132], ["O", 0.4591, 0.7761, 0.7338], ["O", 0.8526, 0.4872, 0.8298], ["Hf", 0.314, 0.6969, 0.7871], ["Ti", 0.7289, 0.5846, 0.8419], ["Ti", 0.029, 0.0388, 0.3942], ["O", 0.7515, 0.7212, 0.932], ["O", 0.1739, 0.2148, 0.7427], ["O", 0.157, 0.1403, 0.4858], ["O", 0.544, 0.2108, 0.0485], ["O", 0.5954, 0.5066, 0.8915], ["O", 0.7167, 0.1442, 0.6756], ["O", 0.2121, 0.5208, 0.1511], ["O", 0.3102, 0.4347, 0.3735], ["O", 0.5645, 0.7374, 0.1517], ["O", 0.6048, 0.8923, 0.3352], ["Ti", 0.5671, 0.8619, 0.6416], ["Hf", 0.1041, 0.755, 0.0148], ["Hf", 0.901, 0.0045, 0.0916], ["Ti", 0.2611, 0.5656, 0.2968], ["O", 0.4136, 0.6101, 0.2388], ["O", 0.621, 0.4823, 0.2872], ["O", 0.6638, 0.3848, 0.0832], ["O", 0.2832, 0.7322, 0.355], ["O", 0.9716, 0.6304, 0.6272], ["O", 0.0895, 0.4311, 0.7202], ["Hf", 0.0844, 0.2644, 0.5903], ["Hf", 0.538, 0.053, 0.3981], ["O", 0.9054, 0.8358, 0.7235], ["O", 0.9541, 0.2033, 0.4111], ["Hf", 0.7852, 0.8861, 0.3882], ["O", 0.9307, 0.2074, 0.6649], ["Ti", 0.9709, 0.663, 0.3125], ["Ti", 0.8875, 0.3608, 0.3872], ["O", 0.1594, 0.7902, 0.8322], ["O", 0.1956, 0.3769, 0.928], ["O", 0.8077, 0.315, 0.2456], ["O", 0.8296, 0.0615, 0.8804]]}, "structure_after_r2scan": {"lattice_angstrom": [[10.995, 0.476, 0.23], [0.476, 11.327, -0.095], [0.23, -0.095, 11.164]], "sites_fractional": [["O", 0.6, 0.9158, 0.7257], ["Hf", 0.1093, 0.5344, 0.5727], ["Ti", 0.2601, 0.0658, 0.3832], ["O", 0.0124, 0.3953, 0.4992], ["Hf", 0.5473, 0.5654, 0.1063], ["Hf", 0.0215, 0.4407, 0.9008], ["O", 0.9142, 0.9932, 0.4923], ["O", 0.99, 0.8601, 0.983], ["O", 0.5518, 0.0428, 0.89], ["O", 0.9319, 0.972, 0.257], ["O", 0.9807, 0.2558, 0.8745], ["O", 0.3872, 0.9476, 0.3391], ["O", 0.0685, 0.0227, 0.802], ["Ti", 0.3933, 0.3343, 0.4748], ["O", 0.5796, 0.2023, 0.2932], ["Ti", 0.4488, 0.1334, 0.989], ["Hf", 0.4563, 0.7755, 0.3061], ["Ti", 0.7156, 0.775, 0.108], ["Hf", 0.3093, 0.3356, 0.754], ["Hf", 0.8036, 0.1528, 0.5286], ["O", 0.7463, 0.9253, 0.0561], ["O", 0.7087, 0.0552, 0.4231], ["O", 0.0851, 0.8492, 0.6211], ["O", 0.2536, 0.3742, 0.5745], ["O", 0.7625, 0.5583, 0.4815], ["Hf", 0.7224, 0.9216, 0.8619], ["Ti", 0.6043, 0.5491, 0.4346], ["O", 0.2331, 0.8839, 0.0862], ["O", 0.2807, 0.1073, 0.9442], ["Ti", 0.5716, 0.3573, 0.9417], ["O", 0.4568, 0.2604, 0.856], ["O", 0.4342, 0.4438, 0.0368], ["O", 0.1084, 0.591, 0.3966], ["O", 0.3982, 0.0674, 0.1264], ["O", 0.7156, 0.3078, 0.8566], ["Ti", 0.2227, 0.8081, 0.5198], ["O", 0.0695, 0.0874, 0.0395], ["Ti", 0.8141, 0.6788, 0.5767], ["Ti", 0.6776, 0.2513, 0.1781], ["O", 0.2345, 0.6504, 0.6152], ["O", 0.9091, 0.5171, 0.2859], ["O", 0.8214, 0.7608, 0.2333], ["O", 0.5089, 0.0158, 0.552], ["Ti", 0.8176, 0.4701, 0.1553], ["Ti", 0.1205, 0.1405, 0.8821], ["O", 0.7051, 0.8148, 0.53], ["O", 0.3139, 0.6582, 0.9669], ["O", 0.5182, 0.4297, 0.4918], ["O", 0.1044, 0.5791, 0.9587], ["Ti", 0.2712, 0.4976, 0.9989], ["O", 0.1554, 0.935, 0.4139], ["O", 0.5256, 0.7018, 0.4562], ["O", 0.3758, 0.1777, 0.4069], ["O", 0.7608, 0.3256, 0.5045], ["O", 0.9155, 0.7526, 0.4353], ["Ti", 0.0307, 0.8695, 0.7706], ["O", 0.743, 0.605, 0.0745], ["Hf", 0.5345, 0.1041, 0.707], ["Ti", 0.2336, 0.037, 0.0989], ["O", 0.7131, 0.6498, 0.7046], ["O", 0.3406, 0.4998, 0.7933], ["O", 0.1706, 0.0956, 0.254], ["Ti", 0.8374, 0.1984, 0.8143], ["O", 0.0773, 0.7113, 0.1898], ["O", 0.9361, 0.4115, 0.0617], ["O", 0.7979, 0.1493, 0.1287], ["O", 0.4421, 0.2479, 0.6307], ["O", 0.3514, 0.8631, 0.5803], ["O", 0.4753, 0.7288, 0.7171], ["O", 0.8693, 0.5273, 0.8523], ["Hf", 0.32, 0.6727, 0.7759], ["Ti", 0.7246, 0.6074, 0.8588], ["Ti", 0.0175, 0.0402, 0.3795], ["O", 0.7013, 0.7608, 0.9275], ["O", 0.1969, 0.2013, 0.7378], ["O", 0.1414, 0.1405, 0.4901], ["O", 0.5622, 0.2272, 0.0501], ["O", 0.593, 0.5268, 0.9106], ["O", 0.7059, 0.1338, 0.689], ["O", 0.2168, 0.502, 0.1536], ["O", 0.3235, 0.4399, 0.364], ["O", 0.5538, 0.7518, 0.1368], ["O", 0.6141, 0.8887, 0.3115], ["Ti", 0.5308, 0.8306, 0.6082], ["Hf", 0.1362, 0.7511, 0.0198], ["Hf", 0.9085, 0.0072, 0.0775], ["Ti", 0.2593, 0.57, 0.2936], ["O", 0.4002, 0.6268, 0.214], ["O", 0.6182, 0.5441, 0.2757], ["O", 0.6634, 0.4025, 0.0898], ["O", 0.2894, 0.7272, 0.3794], ["O", 0.9632, 0.6283, 0.6292], ["O", 0.0914, 0.4217, 0.7228], ["Hf", 0.0809, 0.2638, 0.609], ["Hf", 0.5343, 0.0528, 0.3733], ["O", 0.8649, 0.8588, 0.7601], ["O", 0.9333, 0.2011, 0.3954], ["Hf", 0.7897, 0.8835, 0.3814], ["O", 0.9239, 0.1979, 0.6591], ["Ti", 0.976, 0.6617, 0.3039], ["Ti", 0.8758, 0.3675, 0.4029], ["O", 0.1664, 0.7777, 0.8317], ["O", 0.2093, 0.3612, 0.9269], ["O", 0.7849, 0.3464, 0.2651], ["O", 0.8279, 0.0654, 0.899]]}, "run_times": ["r²SCAN and HSE06 on the channel in our DFT code, 2 runs (3 to 12 atoms): 24 to 45 s each on 16 vCPUs (AMD EPYC, Intel Xeon).", "melt, quench and vibrations of the glass with PET-MAD, 6 runs (105 atoms): 894 to 1,101 s each on 4 vCPUs (Intel Xeon).", "r²SCAN relaxation of the glass in our DFT code, 6 runs (105 atoms): 194 to 494 s each on 16 vCPUs (AMD EPYC).", "levels of the glass in our DFT code, once with HSE06 and twice with dielectric-dependent PBE0, 6 runs (105 atoms): 345 to 821 s each on 16 vCPUs (AMD EPYC, Intel Xeon).", "melt and quench of the film with PET-MAD, 16 runs (132 atoms): 2,167 to 2,782 s each on 4 vCPUs (AMD EPYC).", "relaxation of the sheet on the film with PET-MAD and D3, 16 runs (168 atoms): 325 to 737 s each on 4 vCPUs (AMD EPYC, Intel Xeon).", "r²SCAN+rVV10 relaxation of the stack in our DFT code, 16 runs (168 atoms): 107 to 567 s each on 16 vCPUs (AMD EPYC, Intel Xeon)."]}